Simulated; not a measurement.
{"formula": "C4H6O7Sr", "space_group": "P2_1", "property": "electronic permittivity and Born charges", "method": {"name": "HSE06 perturbation theory, with the ions held, on the structure from r²SCAN+rVV10", "program": "dft", "known_error": "In our tests of HSE06 on 19 crystals without moments, the electronic permittivity was typically 2% from the measured one, and at worst 35% too low, but no tested crystal was molecular or hydrogen-bonded."}, "notes": ["The indices and the reflectance, at normal incidence, hold well below the gap and above the vibrations, and the polarisability is by Clausius and Mossotti's relation. A single permittivity is a mean over directions, and the single index and the reflectance follow from the mean electronic permittivity. The principal indices are listed lowest first, and the birefringence is their spread.", "Tensors have x along a and y in the plane of a and b, and a Born tensor is that of the atom at its site's listed position, with a row for each direction of the field. An element's sites are numbered in the structure's order.", "The structure's stability wasn't tested in HSE06.", "The remaining notes are on the crystal's structure and ground state.", "The gap in r²SCAN+rVV10 is typically 20 to 30% too narrow, by our tests."], "caution": "The crystal's structure or ground state is in some doubt; see the notes after the results.", "structure": {"cell": {"a": 6.537, "b": 7.041, "c": 7.748, "beta": 98.17}, "sites": [["Sr", "2a", 0.1062, -0.0011, 0.105], ["H", "2a", 0.0925, 0.1452, 0.4608], ["H", "2a", 0.2144, 0.7451, 0.5362], ["H", "2a", 0.3578, 0.1602, 0.8221], ["H", "2a", 0.3786, 0.2106, 0.4096], ["H", "2a", 0.438, 0.5292, 0.4045], ["H", "2a", 0.5049, 0.0348, 0.9515], ["C", "2a", 0.1465, 0.4929, 0.2514], ["C", "2a", 0.2066, 0.5937, 0.5674], ["C", "2a", 0.2865, 0.4753, 0.4263], ["C", "2a", 0.3512, 0.5556, 0.7373], ["O", "2a", 0.0011, 0.5399, 0.5819], ["O", "2a", 0.0781, 0.344, 0.1744], ["O", "2a", 0.1106, 0.6571, 0.1895], ["O", "2a", 0.2788, 0.4987, 0.8693], ["O", "2a", 0.3043, 0.2867, 0.49], ["O", "2a", 0.3698, 0.0371, 0.8778], ["O", "2a", 0.4583, 0.0803, 0.2676]], "relaxed_in": "r²SCAN+rVV10", "starting_structure": "a measured one from the Crystallography Open Database"}, "values": {"electronic_permittivity": 2.4, "refractive_index": 1.55, "principal_refractive_indices": [1.54, 1.543, 1.567], "birefringence": 0.027, "reflectance_below_the_gap": 0.047, "electronic_polarisability_Å3_per_formula_unit": 13.4, "electronic_permittivity_tensor": [[2.39, 0, 0.03], [0, 2.37, 0], [0.03, 0, 2.44]], "born_charges_e": [{"site": "Sr", "mean": 2.59, "tensor": [[2.65, 0.14, 0.05], [0.01, 2.61, 0.03], [-0.08, 0.09, 2.5]]}, {"site": "H1", "mean": 0.66, "tensor": [[0.89, 0.6, 0.14], [0.54, 0.73, 0.05], [0.04, 0.01, 0.35]]}, {"site": "H2", "mean": 0.05, "tensor": [[0.01, -0.1, 0.03], [-0.04, 0.03, 0], [0, -0.01, 0.1]]}, {"site": "H3", "mean": 0.41, "tensor": [[0.35, -0.06, -0.02], [-0.09, 0.44, -0.02], [0, -0.07, 0.43]]}, {"site": "H4", "mean": 0.76, "tensor": [[0.85, -0.57, -0.46], [-0.52, 0.77, 0.49], [-0.27, 0.36, 0.66]]}, {"site": "H5", "mean": 0.03, "tensor": [[0, 0.03, -0.01], [-0.04, -0.01, 0.07], [0.02, 0.06, 0.09]]}, {"site": "H6", "mean": 0.56, "tensor": [[0.56, -0.1, 0.23], [-0.1, 0.27, -0.01], [0.38, -0.08, 0.84]]}, {"site": "C1", "mean": 1.67, "tensor": [[0.61, 0.13, 0.49], [0.19, 2.75, 0.05], [0.7, -0.05, 1.63]]}, {"site": "C2", "mean": 0.44, "tensor": [[1.05, 0.18, -0.22], [-0.01, 0.21, 0.09], [-0.24, 0.23, 0.05]]}, {"site": "C3", "mean": 0.39, "tensor": [[0.08, -0.13, 0], [-0.08, 1.03, -0.19], [-0.19, -0.22, 0.07]]}, {"site": "C4", "mean": 1.69, "tensor": [[2.57, 0.45, -0.46], [0.62, 0.54, -0.35], [-0.38, -0.54, 1.97]]}, {"site": "O1", "mean": -1.11, "tensor": [[-1.68, 0.2, 0.05], [0.24, -0.8, -0.03], [0.17, -0.04, -0.85]]}, {"site": "O2", "mean": -1.47, "tensor": [[-0.77, -0.17, -0.33], [-0.34, -2.2, -0.64], [-0.41, -0.32, -1.44]]}, {"site": "O3", "mean": -1.5, "tensor": [[-0.74, 0.07, -0.22], [0.2, -2.43, 0.72], [-0.27, 0.36, -1.33]]}, {"site": "O4", "mean": -1.43, "tensor": [[-1.66, -0.32, 0.6], [-0.27, -0.74, 0.33], [0.3, 0.38, -1.9]]}, {"site": "O5", "mean": -1.23, "tensor": [[-1.1, 0.23, 0.1], [0.19, -1.69, -0.15], [0.09, -0.08, -0.89]]}, {"site": "O6", "mean": -0.94, "tensor": [[-1.03, 0.07, 0.06], [0.11, -0.64, 0.01], [-0.09, 0.07, -1.15]]}, {"site": "O7", "mean": -1.54, "tensor": [[-2.63, 0.35, -0.04], [0.55, -0.86, -0.24], [0.23, -0.29, -1.13]]}]}, "ground_state": {"method": "r²SCAN+rVV10", "program": "dft", "energy_above_hull_meV_per_atom": 120, "magnetic_order": "none"}, "notes_on_the_results": {"notes": ["The remaining notes are on the crystal's structure and ground state.", "Learned potentials relaxed some other structures of this formula and put them higher, and DFT didn't calculate them, so one may still be lower."]}, "run_times": {"this_property": ["HSE06 single point (36 atoms, 8 k-points): 16 s on 16 vCPUs (Intel Xeon).", "HSE06 DFPT permittivity and Born charges with their ground state (36 atoms, 8 k-points, further k-points of its own for the field's response): 71 s on 16 vCPUs (Intel Xeon).", "Together these used 23 vCPU-minutes."]}}